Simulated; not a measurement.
{"formula": "SrMgGe2O6", "space_group": "C2/c", "property": "spin–orbit splittings at the band edges", "method": {"name": "r²SCAN with spin–orbit coupling", "program": "dft", "known_error": "In our tests on 11 semiconductors with no atom heavier than tellurium, r²SCAN's split-off energies were typically 5% under the measured ones (in Carrier and Wei, arXiv:cond-mat/0403409), while its gaps are usually too narrow, and its spin splittings have had only one test against measurement (Sakano et al., arXiv:1205.3005)."}, "notes": ["The bands, and so the gap, were made self-consistent with spin–orbit coupling, with no atom moved.", "The crystal has an inversion, which with time reversal keeps every level twofold, so no band's spins are split.", "Coordinates of k are in the reciprocal axes of the conventional cell.", "The remaining notes are on the crystal's structure and ground state.", "The gap in r²SCAN is typically 20 to 30% too narrow, by our tests."], "values": {"r²SCAN_gap_without_the_coupling_eV": 4.1, "r²SCAN_gap_with_the_coupling_eV": 4.1, "valence_top_at": "near k = (0.83, 0, −0.05)", "conduction_bottom_at": "Γ", "valence_spin_splitting_meV": 0, "valence_spin_splitting_coefficient_α_eV_Å": 0, "conduction_spin_splitting_meV": 0, "conduction_spin_splitting_coefficient_α_eV_Å": 0}, "structure": {"cell": {"a": 10.225, "b": 9.265, "c": 5.49, "beta": 105.64}, "sites": [["Sr", "4e", 0, 0.1931, 0.25], ["Mg", "4e", 0, 0.5889, 0.25], ["Ge", "8f", 0.2191, 0.0969, 0.7906], ["O", "8f", 0.1065, 0.4176, 0.1294], ["O", "8f", 0.1426, 0.2599, 0.694], ["O", "8f", 0.1451, 0.0194, 0.0213]], "relaxed_in": "r²SCAN", "starting_structure": "a guess, made by putting other elements into another crystal's structure, and relaxing or resizing it with learned potentials"}, "ground_state": {"method": "r²SCAN", "program": "dft", "energy_above_hull_meV_per_atom": 0, "magnetic_order": "none"}, "notes_on_the_results": {"notes": ["Without the coupling, neither edge is a threefold level that lies clear of the other bands, so no split-off energy is given."]}, "run_times": {"this_property": ["r²SCAN+SOC single point with band energies (20 atoms, 40 k-points, with a search for the band edges over many further k-points): 17 s on 16 vCPUs (AMD EPYC)."]}}